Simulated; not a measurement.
{"material": "amorphous Ti₀.₈B₀.₂O₁.₉ on GaN", "family": "amorphous insulators on GaN and silicon carbide", "design": {"channel": "GaN", "host": "Ti", "guest": "B", "share": 0.2, "nitrogen": 0}, "what": "one periodic stack of amorphous Ti₀.₈B₀.₂O₁.₉ and GaN(0001), with two interfaces", "formula": "Ga120Ti32B8H18N120O85", "method": "Quenched from the melt with the learned potential PET-MAD, and partly relaxed in r²SCAN with the channel's inner planes held. The barriers use this stack's line-up, HSE06 edges for the channel, and dielectric-dependent PBE0 edges for the vibrating glass. The channel is two mirrored halves, whose backs are capped with hydrogen and face each other across a gap.", "check_against_measurements": {"summary": "Barriers for holes were compared with 18 photoemission values from three groups, mostly of simple oxides on GaN. A change of insulator within one group's values was 0.63 eV off, against 1.03 eV for predicting no change, but among the metal oxides alone it was hardly better than predicting no change. Barriers for electrons failed the same check (1.6 eV off, no better than no change), and oxynitrides, the interface's own dipole and the other properties are unchecked.", "properties": {"barrier for holes": {"bar": "missed, with an error in a change of 0.63 eV, where 0.5 was allowed and predicting no change gives 1.03", "least_change_taken_as_resolved": "0.65 eV"}}, "failed": {"barrier for electrons": "an error in a change of 1.63 eV, against a bar of 0.50 and 1.60 for predicting no change"}}, "known_limit": "Against 12 measured cases on GaN and SiC, ten of this method's conduction edges were within about 0.8 eV, as often high as low. MgO's was about 3 eV too low, and that of an oxide of Al and Ti 1.5 eV too high. So a change in the barrier for electrons between insulators was no better than predicting none.", "caveats": ["By our own rule, a cell is partly crystallised if its cations' strongest Bragg peak is over half a perfect crystal's. Glassy ones have 0.15 to 0.4 of it, and some lie between.", "The hybrid's gaps of these glasses can miss those of real films by about 2 eV either way. Silica's is 9.9 eV against a measured 8.9 (Afanas'ev and Stesmans, 2000), and MgO's barriers on GaN are 2.3 eV for holes and 0.1 for electrons, against a measured 1.2 and 2.8 (Supardan and colleagues, 2019)."], "against_photoemission": "This very pair wasn't compared. In the check's TiO₂ on GaN, the insulator's conduction edge over the channel's valence edge is 0.53 eV above one group's measured value, and the barrier for holes is 0.34 eV above one group's measured value. This design may miss by another amount.", "quench_ps": 13.8, "partly_crystallised": false, "strongest_bragg_peak_of_the_cations": 0.387, "barriers_ev": {"electrons": 0.922, "holes": 1.15}, "r2scan_gap_at_one_k_point_ev": 2.43, "largest_force_left_ev_angstrom": 0.093, "structure_from_learned_potential": {"lattice_angstrom": [[9.567, 5.524, 0.0], [-9.567, 5.524, 0.0], [0.0, 0.0, 46.513]], "sites_fractional": [["Ga", 0.9977, 0.496, 0.603], ["Ga", 0.162, 0.8319, 0.6011], ["Ga", 0.9981, 0.9976, 0.6004], ["Ga", 0.1629, 0.3333, 0.604], ["Ga", 0.3326, 0.6625, 0.6034], ["Ga", 0.3324, 0.1662, 0.6015], ["Ga", 0.4977, 0.4976, 0.6021], ["Ga", 0.6683, 0.8364, 0.6055], ["Ga", 0.4886, 0.9882, 0.6056], ["Ga", 0.6658, 0.3316, 0.6015], ["Ga", 0.8321, 0.6642, 0.6019], ["Ga", 0.8342, 0.1657, 0.6024], ["N", 0.166, 0.6648, 0.5903], ["N", 0.3318, 0.9978, 0.5886], ["N", 0.165, 0.168, 0.5896], ["N", 0.3299, 0.4966, 0.5888], ["N", 0.4996, 0.8303, 0.5905], ["N", 0.4991, 0.3322, 0.5886], ["N", 0.6651, 0.6679, 0.5906], ["N", 0.8309, 0.9981, 0.5884], ["N", 0.6597, 0.1573, 0.5913], ["N", 0.8341, 0.4994, 0.5881], ["N", 0.9961, 0.8307, 0.5874], ["N", 0.9992, 0.3325, 0.5884], ["Ga", 0.1666, 0.666, 0.5477], ["Ga", 0.334, 0.9997, 0.5471], ["Ga", 0.1665, 0.1676, 0.5474], ["Ga", 0.3325, 0.4994, 0.5473], ["Ga", 0.5004, 0.8333, 0.5482], ["Ga", 0.5001, 0.3335, 0.547], ["Ga", 0.6666, 0.6677, 0.5479], ["Ga", 0.8323, 0.9993, 0.5471], ["Ga", 0.6652, 0.1645, 0.5482], ["Ga", 0.8341, 0.5003, 0.5469], ["Ga", 0.9994, 0.8328, 0.5464], ["Ga", 0.0003, 0.3334, 0.5471], ["N", 0.0, 0.5, 0.5336], ["N", 0.1667, 0.8333, 0.5336], ["N", 0.0, 0.0, 0.5336], ["N", 0.1667, 0.3333, 0.5336], ["N", 0.3333, 0.6667, 0.5336], ["N", 0.3333, 0.1667, 0.5336], ["N", 0.5, 0.5, 0.5336], ["N", 0.6667, 0.8333, 0.5336], ["N", 0.5, 0.0, 0.5336], ["N", 0.6667, 0.3333, 0.5336], ["N", 0.8333, 0.6667, 0.5336], ["N", 0.8333, 0.1667, 0.5336], ["Ga", 0.0, 0.5, 0.4915], ["Ga", 0.1667, 0.8333, 0.4915], ["Ga", 0.0, 0.0, 0.4915], ["Ga", 0.1667, 0.3333, 0.4915], ["Ga", 0.3333, 0.6667, 0.4915], ["Ga", 0.3333, 0.1667, 0.4915], ["Ga", 0.5, 0.5, 0.4915], ["Ga", 0.6667, 0.8333, 0.4915], ["Ga", 0.5, 0.0, 0.4915], ["Ga", 0.6667, 0.3333, 0.4915], ["Ga", 0.8333, 0.6667, 0.4915], ["Ga", 0.8333, 0.1667, 0.4915], ["N", 0.1667, 0.6667, 0.4778], ["N", 0.3333, 1.0, 0.4778], ["N", 0.1667, 0.1667, 0.4778], ["N", 0.3333, 0.5, 0.4778], ["N", 0.5, 0.8333, 0.4778], ["N", 0.5, 0.3333, 0.4778], ["N", 0.6667, 0.6667, 0.4778], ["N", 0.8333, 1.0, 0.4778], ["N", 0.6667, 0.1667, 0.4778], ["N", 0.8333, 0.5, 0.4778], ["N", 0.0, 0.8333, 0.4778], ["N", 1.0, 0.3333, 0.4778], ["Ga", 0.1667, 0.6667, 0.4357], ["Ga", 0.3333, 1.0, 0.4357], ["Ga", 0.1667, 0.1667, 0.4357], ["Ga", 0.3333, 0.5, 0.4357], ["Ga", 0.5, 0.8333, 0.4357], ["Ga", 0.5, 0.3333, 0.4357], ["Ga", 0.6667, 0.6667, 0.4357], ["Ga", 0.8333, 1.0, 0.4357], ["Ga", 0.6667, 0.1667, 0.4357], ["Ga", 0.8333, 0.5, 0.4357], ["Ga", 0.0, 0.8333, 0.4357], ["Ga", 1.0, 0.3333, 0.4357], ["N", 0.0, 0.5, 0.4219], ["N", 0.1667, 0.8333, 0.4219], ["N", 0.0, 0.0, 0.4219], ["N", 0.1667, 0.3333, 0.4219], ["N", 0.3333, 0.6667, 0.4219], ["N", 0.3333, 0.1667, 0.4219], ["N", 0.5, 0.5, 0.4219], ["N", 0.6667, 0.8333, 0.4219], ["N", 0.5, 0.0, 0.4219], ["N", 0.6667, 0.3333, 0.4219], ["N", 0.8333, 0.6667, 0.4219], ["N", 0.8333, 0.1667, 0.4219], ["Ga", 0.0, 0.5, 0.3799], ["Ga", 0.1667, 0.8333, 0.3799], ["Ga", 0.0, 0.0, 0.3799], ["Ga", 0.1667, 0.3333, 0.3799], ["Ga", 0.3333, 0.6667, 0.3799], ["Ga", 0.3333, 0.1667, 0.3799], ["Ga", 0.5, 0.5, 0.3799], ["Ga", 0.6667, 0.8333, 0.3799], ["Ga", 0.5, 0.0, 0.3799], ["Ga", 0.6667, 0.3333, 0.3799], ["Ga", 0.8333, 0.6667, 0.3799], ["Ga", 0.8333, 0.1667, 0.3799], ["N", 0.1667, 0.6667, 0.3661], ["N", 0.3333, 1.0, 0.3661], ["N", 0.1667, 0.1667, 0.3661], ["N", 0.3333, 0.5, 0.3661], ["N", 0.5, 0.8333, 0.3661], ["N", 0.5, 0.3333, 0.3661], ["N", 0.6667, 0.6667, 0.3661], ["N", 0.8333, 1.0, 0.3661], ["N", 0.6667, 0.1667, 0.3661], ["N", 0.8333, 0.5, 0.3661], ["N", 0.0, 0.8333, 0.3661], ["N", 1.0, 0.3333, 0.3661], ["H", 0.3333, 1.0, 0.3442], ["H", 0.1667, 0.1667, 0.3442], ["H", 0.3333, 0.5, 0.3442], ["H", 0.5, 0.8333, 0.3442], ["H", 0.6667, 0.6667, 0.3442], ["H", 0.6667, 0.1667, 0.3442], ["H", 0.8333, 0.5, 0.3442], ["H", 0.0, 0.8333, 0.3442], ["H", 1.0, 0.3333, 0.3442], ["Ga", 0.9979, 0.5035, 0.9997], ["Ga", 0.1658, 0.8365, 0.0017], ["Ga", 0.9983, 0.0012, 0.0019], ["Ga", 0.166, 0.3294, 0.9977], ["Ga", 0.3307, 0.6652, 0.0], ["Ga", 0.337, 0.1688, 0.0021], ["Ga", 0.4988, 0.5018, 0.9996], ["Ga", 0.6657, 0.834, 0.0021], ["Ga", 0.502, 0.0049, 0.0013], ["Ga", 0.6764, 0.3393, 0.9989], ["Ga", 0.8298, 0.6663, 0.0002], ["Ga", 0.8273, 0.1638, 0.0007], ["N", 0.1647, 0.6676, 0.014], ["N", 0.3341, 0.9997, 0.0149], ["N", 0.1678, 0.1669, 0.0142], ["N", 0.3285, 0.4969, 0.0131], ["N", 0.497, 0.8334, 0.0135], ["N", 0.5065, 0.338, 0.0127], ["N", 0.6644, 0.6672, 0.015], ["N", 0.8316, 0.0015, 0.0154], ["N", 0.6672, 0.1709, 0.0149], ["N", 0.8358, 0.5051, 0.0148], ["N", 0.9975, 0.8334, 0.0138], ["N", 0.9988, 0.3332, 0.0112], ["Ga", 0.1663, 0.6664, 0.0558], ["Ga", 0.3337, 0.9998, 0.0564], ["Ga", 0.1669, 0.1672, 0.056], ["Ga", 0.3327, 0.4992, 0.0553], ["Ga", 0.4994, 0.8331, 0.0558], ["Ga", 0.5022, 0.3349, 0.0553], ["Ga", 0.6665, 0.6664, 0.0562], ["Ga", 0.833, 0.0003, 0.0566], ["Ga", 0.667, 0.1678, 0.0562], ["Ga", 0.8336, 0.5006, 0.056], ["Ga", 0.9992, 0.8327, 0.0559], ["Ga", 0.0003, 0.3335, 0.0548], ["N", 0.0, 0.5, 0.0696], ["N", 0.1667, 0.8333, 0.0696], ["N", 0.0, 0.0, 0.0696], ["N", 0.1667, 0.3333, 0.0696], ["N", 0.3333, 0.6667, 0.0696], ["N", 0.3333, 0.1667, 0.0696], ["N", 0.5, 0.5, 0.0696], ["N", 0.6667, 0.8333, 0.0696], ["N", 0.5, 0.0, 0.0696], ["N", 0.6667, 0.3333, 0.0696], ["N", 0.8333, 0.6667, 0.0696], ["N", 0.8333, 0.1667, 0.0696], ["Ga", 0.0, 0.5, 0.1117], ["Ga", 0.1667, 0.8333, 0.1117], ["Ga", 0.0, 0.0, 0.1117], ["Ga", 0.1667, 0.3333, 0.1117], ["Ga", 0.3333, 0.6667, 0.1117], ["Ga", 0.3333, 0.1667, 0.1117], ["Ga", 0.5, 0.5, 0.1117], ["Ga", 0.6667, 0.8333, 0.1117], ["Ga", 0.5, 0.0, 0.1117], ["Ga", 0.6667, 0.3333, 0.1117], ["Ga", 0.8333, 0.6667, 0.1117], ["Ga", 0.8333, 0.1667, 0.1117], ["N", 0.1667, 0.6667, 0.1254], ["N", 0.3333, 1.0, 0.1254], ["N", 0.1667, 0.1667, 0.1254], ["N", 0.3333, 0.5, 0.1254], ["N", 0.5, 0.8333, 0.1254], ["N", 0.5, 0.3333, 0.1254], ["N", 0.6667, 0.6667, 0.1254], ["N", 0.8333, 1.0, 0.1254], ["N", 0.6667, 0.1667, 0.1254], ["N", 0.8333, 0.5, 0.1254], ["N", 0.0, 0.8333, 0.1254], ["N", 1.0, 0.3333, 0.1254], ["Ga", 0.1667, 0.6667, 0.1675], ["Ga", 0.3333, 1.0, 0.1675], ["Ga", 0.1667, 0.1667, 0.1675], ["Ga", 0.3333, 0.5, 0.1675], ["Ga", 0.5, 0.8333, 0.1675], ["Ga", 0.5, 0.3333, 0.1675], ["Ga", 0.6667, 0.6667, 0.1675], ["Ga", 0.8333, 1.0, 0.1675], ["Ga", 0.6667, 0.1667, 0.1675], ["Ga", 0.8333, 0.5, 0.1675], ["Ga", 0.0, 0.8333, 0.1675], ["Ga", 1.0, 0.3333, 0.1675], ["N", 0.0, 0.5, 0.1813], ["N", 0.1667, 0.8333, 0.1813], ["N", 0.0, 0.0, 0.1813], ["N", 0.1667, 0.3333, 0.1813], ["N", 0.3333, 0.6667, 0.1813], ["N", 0.3333, 0.1667, 0.1813], ["N", 0.5, 0.5, 0.1813], ["N", 0.6667, 0.8333, 0.1813], ["N", 0.5, 0.0, 0.1813], ["N", 0.6667, 0.3333, 0.1813], ["N", 0.8333, 0.6667, 0.1813], ["N", 0.8333, 0.1667, 0.1813], ["Ga", 0.0, 0.5, 0.2233], ["Ga", 0.1667, 0.8333, 0.2233], ["Ga", 0.0, 0.0, 0.2233], ["Ga", 0.1667, 0.3333, 0.2233], ["Ga", 0.3333, 0.6667, 0.2233], ["Ga", 0.3333, 0.1667, 0.2233], ["Ga", 0.5, 0.5, 0.2233], ["Ga", 0.6667, 0.8333, 0.2233], ["Ga", 0.5, 0.0, 0.2233], ["Ga", 0.6667, 0.3333, 0.2233], ["Ga", 0.8333, 0.6667, 0.2233], ["Ga", 0.8333, 0.1667, 0.2233], ["N", 0.1667, 0.6667, 0.2371], ["N", 0.3333, 1.0, 0.2371], ["N", 0.1667, 0.1667, 0.2371], ["N", 0.3333, 0.5, 0.2371], ["N", 0.5, 0.8333, 0.2371], ["N", 0.5, 0.3333, 0.2371], ["N", 0.6667, 0.6667, 0.2371], ["N", 0.8333, 1.0, 0.2371], ["N", 0.6667, 0.1667, 0.2371], ["N", 0.8333, 0.5, 0.2371], ["N", 0.0, 0.8333, 0.2371], ["N", 1.0, 0.3333, 0.2371], ["H", 0.3333, 1.0, 0.259], ["H", 0.1667, 0.1667, 0.259], ["H", 0.3333, 0.5, 0.259], ["H", 0.5, 0.8333, 0.259], ["H", 0.6667, 0.6667, 0.259], ["H", 0.6667, 0.1667, 0.259], ["H", 0.8333, 0.5, 0.259], ["H", 0.0, 0.8333, 0.259], ["H", 1.0, 0.3333, 0.259], ["O", 0.4547, 0.9228, 0.865], ["Ti", 0.8271, 0.5976, 0.7584], ["O", 0.6116, 0.8351, 0.8304], ["O", 0.5018, 0.5341, 0.9609], ["O", 0.3328, 0.8654, 0.9224], ["Ti", 0.6609, 0.6674, 0.9445], ["O", 0.7472, 0.3529, 0.9622], ["Ti", 0.8393, 0.9836, 0.94], ["O", 0.644, 0.8224, 0.7263], ["O", 0.9, 0.6858, 0.884], ["Ti", 0.8194, 0.4869, 0.6625], ["O", 0.1131, 0.1458, 0.8718], ["O", 0.1595, 0.2879, 0.9589], ["O", 0.4364, 0.0991, 0.69], ["Ti", 0.6916, 0.3392, 0.7157], ["Ti", 0.342, 0.2497, 0.7235], ["Ti", 0.1667, 0.2571, 0.9221], ["O", 0.9689, 0.0008, 0.9631], ["O", 0.224, 0.4389, 0.9111], ["Ti", 0.6434, 0.9794, 0.74], ["O", 0.3956, 0.5586, 0.8611], ["O", 0.9811, 0.4672, 0.6423], ["O", 0.3067, 0.3604, 0.7483], ["Ti", 0.4803, 0.983, 0.901], ["O", 0.681, 0.6512, 0.8501], ["O", 0.345, 0.6477, 0.6429], ["B", 0.8588, 0.4422, 0.9462], ["Ti", 0.0778, 0.9679, 0.7234], ["Ti", 0.2919, 0.0232, 0.9376], ["O", 0.6918, 0.8824, 0.6449], ["Ti", 0.3056, 0.0042, 0.6607], ["O", 0.3519, 0.3148, 0.9029], ["O", 0.1432, 0.8541, 0.6398], ["O", 0.6943, 0.4631, 0.6906], ["B", 0.6407, 0.7028, 0.7347], ["O", 0.106, 0.1415, 0.7217], ["O", 0.9718, 0.6504, 0.783], ["O", 0.166, 0.3578, 0.6444], ["O", 0.8566, 0.3648, 0.6877], ["O", 0.8508, 0.6646, 0.6416], ["O", 0.4973, 0.9191, 0.7001], ["O", 0.881, 0.1707, 0.6405], ["O", 0.1167, 0.3937, 0.7032], ["O", 0.9802, 0.6657, 0.6843], ["O", 0.12, 0.6381, 0.9055], ["O", 0.9964, 0.8974, 0.758], ["Ti", 0.1328, 0.6641, 0.7677], ["Ti", 0.1855, 0.7003, 0.9418], ["B", 0.6502, 0.0622, 0.9486], ["O", 0.5908, 0.6161, 0.9055], ["O", 0.2543, 0.8367, 0.7728], ["O", 0.154, 0.94, 0.6886], ["Ti", 0.3652, 0.0323, 0.7726], ["O", 0.3288, 0.1469, 0.6406], ["B", 0.089, 0.6901, 0.7022], ["O", 0.6474, 0.9306, 0.7773], ["O", 0.7932, 0.6444, 0.9614], ["O", 0.3974, 0.2468, 0.7855], ["O", 0.5081, 0.0389, 0.7573], ["O", 0.1304, 0.0152, 0.7993], ["O", 0.805, 0.8311, 0.919], ["O", 0.1714, 0.8466, 0.9612], ["Ti", 0.2776, 0.1335, 0.8794], ["Ti", 0.9876, 0.8228, 0.664], ["O", 0.3778, 0.023, 0.8131], ["O", 0.8842, 0.9424, 0.8699], ["Ti", 0.7547, 0.9673, 0.8078], ["O", 0.5316, 0.036, 0.9621], ["O", 0.4615, 0.5337, 0.8019], ["O", 0.2646, 0.0577, 0.7386], ["O", 0.6716, 0.5115, 0.7802], ["B", 0.9822, 0.0625, 0.8828], ["O", 0.4162, 0.9276, 0.6443], ["Ti", 0.3977, 0.495, 0.8965], ["O", 0.4716, 0.4844, 0.6411], ["Ti", 0.533, 0.647, 0.834], ["O", 0.0398, 0.3168, 0.7616], ["O", 0.3535, 0.1529, 0.9636], ["O", 0.8271, 0.0992, 0.7403], ["Ti", 0.9983, 0.2252, 0.7262], ["O", 0.8114, 0.4368, 0.7431], ["O", 0.7559, 0.6879, 0.7361], ["B", 0.0025, 0.9412, 0.7862], ["O", 0.0669, 0.6871, 0.7309], ["O", 0.6746, 0.8315, 0.9621], ["O", 0.1886, 0.7129, 0.8323], ["O", 0.2491, 0.5965, 0.7495], ["O", 0.0859, 0.5062, 0.8052], ["Ti", 0.3805, 0.7657, 0.6746], ["O", 0.8517, 0.4406, 0.9167], ["Ti", 0.3078, 0.8969, 0.8415], ["Ti", 0.3074, 0.5106, 0.7276], ["O", 0.9633, 0.1151, 0.9094], ["O", 0.9084, 0.8964, 0.6903], ["O", 0.3611, 0.2318, 0.8474], ["O", 0.8675, 0.1618, 0.8117], ["O", 0.9922, 0.5061, 0.8518], ["O", 0.6913, 0.3609, 0.6395], ["O", 0.5207, 0.3171, 0.7337], ["O", 0.3919, 0.6173, 0.6932], ["Ti", 0.9823, 0.3287, 0.6682], ["O", 0.649, 0.0265, 0.92], ["O", 0.9118, 0.153, 0.6892], ["O", 0.647, 0.1462, 0.7128], ["O", 0.2193, 0.9573, 0.8647], ["O", 0.1725, 0.2848, 0.8109], ["O", 0.3423, 0.35, 0.6923], ["Ti", 0.9583, 0.559, 0.8877], ["O", 0.2926, 0.6541, 0.961], ["O", 0.424, 0.1122, 0.9045], ["O", 0.8815, 0.9118, 0.7997], ["O", 0.7817, 0.1107, 0.9613], ["O", 0.977, 0.972, 0.64], ["O", 0.5109, 0.587, 0.7424], ["B", 0.0871, 0.5751, 0.8306], ["Ti", 0.4896, 0.4451, 0.7729], ["Ti", 0.8542, 0.9992, 0.663], ["O", 0.1785, 0.0693, 0.9191], ["Ti", 0.2647, 0.1889, 0.8135], ["O", 0.2159, 0.7239, 0.6895], ["Ti", 0.3384, 0.467, 0.6635], ["Ti", 0.0313, 0.3122, 0.7995], ["O", 0.9929, 0.5319, 0.9592], ["Ti", 0.7846, 0.7534, 0.8814], ["B", 0.5223, 0.0548, 0.7004]]}, "structure_after_r2scan": {"lattice_angstrom": [[9.567, 5.524, 0.0], [-9.567, 5.524, 0.0], [0.0, 0.0, 46.513]], "sites_fractional": [["Ga", 0.9977, 0.497, 0.6029], ["Ga", 0.1636, 0.8335, 0.6013], ["Ga", 0.9985, 0.9982, 0.6007], ["Ga", 0.1638, 0.3345, 0.6043], ["Ga", 0.3331, 0.6635, 0.6034], ["Ga", 0.3332, 0.1671, 0.6018], ["Ga", 0.4975, 0.4974, 0.6028], ["Ga", 0.6687, 0.8368, 0.6055], ["Ga", 0.4906, 0.99, 0.6054], ["Ga", 0.6663, 0.334, 0.6017], ["Ga", 0.8336, 0.6659, 0.6021], ["Ga", 0.8351, 0.1656, 0.6019], ["N", 0.1666, 0.666, 0.5903], ["N", 0.3331, 0.9993, 0.5887], ["N", 0.1656, 0.1686, 0.5899], ["N", 0.3307, 0.4977, 0.589], ["N", 0.5004, 0.8312, 0.5905], ["N", 0.4989, 0.3331, 0.5886], ["N", 0.6653, 0.6677, 0.591], ["N", 0.8313, 0.9976, 0.5883], ["N", 0.6614, 0.1602, 0.5914], ["N", 0.8347, 0.5009, 0.5881], ["N", 0.9976, 0.832, 0.5876], ["N", 0.0, 0.3333, 0.5885], ["Ga", 0.1667, 0.6662, 0.5478], ["Ga", 0.3341, 0.0001, 0.5472], ["Ga", 0.1667, 0.1678, 0.5476], ["Ga", 0.3326, 0.4995, 0.5475], ["Ga", 0.5006, 0.8334, 0.5482], ["Ga", 0.4999, 0.3337, 0.5471], ["Ga", 0.6665, 0.6675, 0.5482], ["Ga", 0.8324, 0.9991, 0.5471], ["Ga", 0.6653, 0.165, 0.5482], ["Ga", 0.8342, 0.5006, 0.5469], ["Ga", 0.9995, 0.8329, 0.5465], ["Ga", 0.0007, 0.3337, 0.5472], ["N", 0.0, 0.5, 0.5336], ["N", 0.1667, 0.8333, 0.5336], ["N", 0.0, 0.0, 0.5336], ["N", 0.1667, 0.3333, 0.5336], ["N", 0.3333, 0.6667, 0.5336], ["N", 0.3333, 0.1667, 0.5336], ["N", 0.5, 0.5, 0.5336], ["N", 0.6667, 0.8333, 0.5336], ["N", 0.5, 0.0, 0.5336], ["N", 0.6667, 0.3333, 0.5336], ["N", 0.8333, 0.6667, 0.5336], ["N", 0.8333, 0.1667, 0.5336], ["Ga", 0.0, 0.5, 0.4915], ["Ga", 0.1667, 0.8333, 0.4915], ["Ga", 0.0, 0.0, 0.4915], ["Ga", 0.1667, 0.3333, 0.4915], ["Ga", 0.3333, 0.6667, 0.4915], ["Ga", 0.3333, 0.1667, 0.4915], ["Ga", 0.5, 0.5, 0.4915], ["Ga", 0.6667, 0.8333, 0.4915], ["Ga", 0.5, 0.0, 0.4915], ["Ga", 0.6667, 0.3333, 0.4915], ["Ga", 0.8333, 0.6667, 0.4915], ["Ga", 0.8333, 0.1667, 0.4915], ["N", 0.1667, 0.6667, 0.4778], ["N", 0.3333, 1.0, 0.4778], ["N", 0.1667, 0.1667, 0.4778], ["N", 0.3333, 0.5, 0.4778], ["N", 0.5, 0.8333, 0.4778], ["N", 0.5, 0.3333, 0.4778], ["N", 0.6667, 0.6667, 0.4778], ["N", 0.8333, 1.0, 0.4778], ["N", 0.6667, 0.1667, 0.4778], ["N", 0.8333, 0.5, 0.4778], ["N", 0.0, 0.8333, 0.4778], ["N", 1.0, 0.3333, 0.4778], ["Ga", 0.1667, 0.6667, 0.4357], ["Ga", 0.3333, 1.0, 0.4357], ["Ga", 0.1667, 0.1667, 0.4357], ["Ga", 0.3333, 0.5, 0.4357], ["Ga", 0.5, 0.8333, 0.4357], ["Ga", 0.5, 0.3333, 0.4357], ["Ga", 0.6667, 0.6667, 0.4357], ["Ga", 0.8333, 1.0, 0.4357], ["Ga", 0.6667, 0.1667, 0.4357], ["Ga", 0.8333, 0.5, 0.4357], ["Ga", 0.0, 0.8333, 0.4357], ["Ga", 1.0, 0.3333, 0.4357], ["N", 0.0, 0.5, 0.4219], ["N", 0.1667, 0.8333, 0.4219], ["N", 0.0, 0.0, 0.4219], ["N", 0.1667, 0.3333, 0.4219], ["N", 0.3333, 0.6667, 0.4219], ["N", 0.3333, 0.1667, 0.4219], ["N", 0.5, 0.5, 0.4219], ["N", 0.6667, 0.8333, 0.4219], ["N", 0.5, 0.0, 0.4219], ["N", 0.6667, 0.3333, 0.4219], ["N", 0.8333, 0.6667, 0.4219], ["N", 0.8333, 0.1667, 0.4219], ["Ga", 0.0, 0.5, 0.3799], ["Ga", 0.1667, 0.8333, 0.3799], ["Ga", 0.0, 0.0, 0.3799], ["Ga", 0.1667, 0.3333, 0.3799], ["Ga", 0.3333, 0.6667, 0.3799], ["Ga", 0.3333, 0.1667, 0.3799], ["Ga", 0.5, 0.5, 0.3799], ["Ga", 0.6667, 0.8333, 0.3799], ["Ga", 0.5, 0.0, 0.3799], ["Ga", 0.6667, 0.3333, 0.3799], ["Ga", 0.8333, 0.6667, 0.3799], ["Ga", 0.8333, 0.1667, 0.3799], ["N", 0.1667, 0.6667, 0.3661], ["N", 0.3333, 1.0, 0.3661], ["N", 0.1667, 0.1667, 0.3661], ["N", 0.3333, 0.5, 0.3661], ["N", 0.5, 0.8333, 0.3661], ["N", 0.5, 0.3333, 0.3661], ["N", 0.6667, 0.6667, 0.3661], ["N", 0.8333, 1.0, 0.3661], ["N", 0.6667, 0.1667, 0.3661], ["N", 0.8333, 0.5, 0.3661], ["N", 0.0, 0.8333, 0.3661], ["N", 1.0, 0.3333, 0.3661], ["H", 0.3333, 1.0, 0.3442], ["H", 0.1667, 0.1667, 0.3442], ["H", 0.3333, 0.5, 0.3442], ["H", 0.5, 0.8333, 0.3442], ["H", 0.6667, 0.6667, 0.3442], ["H", 0.6667, 0.1667, 0.3442], ["H", 0.8333, 0.5, 0.3442], ["H", 0.0, 0.8333, 0.3442], ["H", 1.0, 0.3333, 0.3442], ["Ga", 0.9998, 0.5036, 0.9996], ["Ga", 0.1679, 0.8363, 0.0015], ["Ga", 0.0003, 0.0015, 0.002], ["Ga", 0.1686, 0.3293, 0.9975], ["Ga", 0.3325, 0.665, 0.0002], ["Ga", 0.339, 0.1688, 0.0018], ["Ga", 0.501, 0.5025, 0.9996], ["Ga", 0.6678, 0.834, 0.0018], ["Ga", 0.5037, 0.005, 0.0011], ["Ga", 0.6788, 0.3396, 0.9986], ["Ga", 0.8321, 0.6667, 0.0004], ["Ga", 0.829, 0.1639, 0.0007], ["N", 0.1664, 0.6676, 0.014], ["N", 0.3359, 0.9997, 0.0149], ["N", 0.17, 0.1671, 0.0141], ["N", 0.3306, 0.4969, 0.0131], ["N", 0.4991, 0.8337, 0.0134], ["N", 0.5086, 0.3383, 0.0126], ["N", 0.6666, 0.6677, 0.015], ["N", 0.8334, 0.0017, 0.0153], ["N", 0.6689, 0.1711, 0.0147], ["N", 0.8378, 0.505, 0.0148], ["N", 0.0001, 0.8339, 0.0138], ["N", 0.0011, 0.3332, 0.0111], ["Ga", 0.1663, 0.6665, 0.0558], ["Ga", 0.3338, 0.9997, 0.0563], ["Ga", 0.1672, 0.1673, 0.0559], ["Ga", 0.3328, 0.4991, 0.0553], ["Ga", 0.4997, 0.8333, 0.0557], ["Ga", 0.5025, 0.335, 0.0551], ["Ga", 0.6667, 0.6665, 0.0561], ["Ga", 0.8331, 0.0002, 0.0565], ["Ga", 0.6671, 0.1679, 0.0561], ["Ga", 0.8337, 0.5006, 0.056], ["Ga", 0.9995, 0.8328, 0.0559], ["Ga", 0.0006, 0.3335, 0.0547], ["N", 0.0, 0.5, 0.0696], ["N", 0.1667, 0.8333, 0.0696], ["N", 0.0, 0.0, 0.0696], ["N", 0.1667, 0.3333, 0.0696], ["N", 0.3333, 0.6667, 0.0696], ["N", 0.3333, 0.1667, 0.0696], ["N", 0.5, 0.5, 0.0696], ["N", 0.6667, 0.8333, 0.0696], ["N", 0.5, 0.0, 0.0696], ["N", 0.6667, 0.3333, 0.0696], ["N", 0.8333, 0.6667, 0.0696], ["N", 0.8333, 0.1667, 0.0696], ["Ga", 0.0, 0.5, 0.1117], ["Ga", 0.1667, 0.8333, 0.1117], ["Ga", 0.0, 0.0, 0.1117], ["Ga", 0.1667, 0.3333, 0.1117], ["Ga", 0.3333, 0.6667, 0.1117], ["Ga", 0.3333, 0.1667, 0.1117], ["Ga", 0.5, 0.5, 0.1117], ["Ga", 0.6667, 0.8333, 0.1117], ["Ga", 0.5, 0.0, 0.1117], ["Ga", 0.6667, 0.3333, 0.1117], ["Ga", 0.8333, 0.6667, 0.1117], ["Ga", 0.8333, 0.1667, 0.1117], ["N", 0.1667, 0.6667, 0.1254], ["N", 0.3333, 1.0, 0.1254], ["N", 0.1667, 0.1667, 0.1254], ["N", 0.3333, 0.5, 0.1254], ["N", 0.5, 0.8333, 0.1254], ["N", 0.5, 0.3333, 0.1254], ["N", 0.6667, 0.6667, 0.1254], ["N", 0.8333, 1.0, 0.1254], ["N", 0.6667, 0.1667, 0.1254], ["N", 0.8333, 0.5, 0.1254], ["N", 0.0, 0.8333, 0.1254], ["N", 1.0, 0.3333, 0.1254], ["Ga", 0.1667, 0.6667, 0.1675], ["Ga", 0.3333, 1.0, 0.1675], ["Ga", 0.1667, 0.1667, 0.1675], ["Ga", 0.3333, 0.5, 0.1675], ["Ga", 0.5, 0.8333, 0.1675], ["Ga", 0.5, 0.3333, 0.1675], ["Ga", 0.6667, 0.6667, 0.1675], ["Ga", 0.8333, 1.0, 0.1675], ["Ga", 0.6667, 0.1667, 0.1675], ["Ga", 0.8333, 0.5, 0.1675], ["Ga", 0.0, 0.8333, 0.1675], ["Ga", 1.0, 0.3333, 0.1675], ["N", 0.0, 0.5, 0.1813], ["N", 0.1667, 0.8333, 0.1813], ["N", 0.0, 0.0, 0.1813], ["N", 0.1667, 0.3333, 0.1813], ["N", 0.3333, 0.6667, 0.1813], ["N", 0.3333, 0.1667, 0.1813], ["N", 0.5, 0.5, 0.1813], ["N", 0.6667, 0.8333, 0.1813], ["N", 0.5, 0.0, 0.1813], ["N", 0.6667, 0.3333, 0.1813], ["N", 0.8333, 0.6667, 0.1813], ["N", 0.8333, 0.1667, 0.1813], ["Ga", 0.0, 0.5, 0.2233], ["Ga", 0.1667, 0.8333, 0.2233], ["Ga", 0.0, 0.0, 0.2233], ["Ga", 0.1667, 0.3333, 0.2233], ["Ga", 0.3333, 0.6667, 0.2233], ["Ga", 0.3333, 0.1667, 0.2233], ["Ga", 0.5, 0.5, 0.2233], ["Ga", 0.6667, 0.8333, 0.2233], ["Ga", 0.5, 0.0, 0.2233], ["Ga", 0.6667, 0.3333, 0.2233], ["Ga", 0.8333, 0.6667, 0.2233], ["Ga", 0.8333, 0.1667, 0.2233], ["N", 0.1667, 0.6667, 0.2371], ["N", 0.3333, 1.0, 0.2371], ["N", 0.1667, 0.1667, 0.2371], ["N", 0.3333, 0.5, 0.2371], ["N", 0.5, 0.8333, 0.2371], ["N", 0.5, 0.3333, 0.2371], ["N", 0.6667, 0.6667, 0.2371], ["N", 0.8333, 1.0, 0.2371], ["N", 0.6667, 0.1667, 0.2371], ["N", 0.8333, 0.5, 0.2371], ["N", 0.0, 0.8333, 0.2371], ["N", 1.0, 0.3333, 0.2371], ["H", 0.3333, 1.0, 0.259], ["H", 0.1667, 0.1667, 0.259], ["H", 0.3333, 0.5, 0.259], ["H", 0.5, 0.8333, 0.259], ["H", 0.6667, 0.6667, 0.259], ["H", 0.6667, 0.1667, 0.259], ["H", 0.8333, 0.5, 0.259], ["H", 0.0, 0.8333, 0.259], ["H", 1.0, 0.3333, 0.259], ["O", 0.4631, 0.9185, 0.8642], ["Ti", 0.8569, 0.5987, 0.7556], ["O", 0.6402, 0.8398, 0.8312], ["O", 0.5086, 0.5351, 0.9609], ["O", 0.3381, 0.8603, 0.9217], ["Ti", 0.6677, 0.6678, 0.9445], ["O", 0.7516, 0.3535, 0.962], ["Ti", 0.8446, 0.9856, 0.94], ["O", 0.6752, 0.8377, 0.7262], ["O", 0.9213, 0.6901, 0.8869], ["Ti", 0.8177, 0.4928, 0.6622], ["O", 0.1299, 0.1547, 0.8736], ["O", 0.167, 0.2877, 0.9587], ["O", 0.4526, 0.1066, 0.6894], ["Ti", 0.6989, 0.3417, 0.7145], ["Ti", 0.3522, 0.2619, 0.7251], ["Ti", 0.1794, 0.2583, 0.9219], ["O", 0.9729, 0.0002, 0.9632], ["O", 0.2419, 0.4397, 0.9107], ["Ti", 0.6599, 0.9891, 0.7407], ["O", 0.4181, 0.5601, 0.8609], ["O", 0.9776, 0.4699, 0.6421], ["O", 0.3348, 0.3756, 0.7515], ["Ti", 0.4853, 0.9778, 0.9003], ["O", 0.7039, 0.6499, 0.8511], ["O", 0.3445, 0.6498, 0.643], ["B", 0.8645, 0.4401, 0.946], ["Ti", 0.0831, 0.9836, 0.7212], ["Ti", 0.3003, 0.0201, 0.9378], ["O", 0.6917, 0.8792, 0.6452], ["Ti", 0.316, 0.0116, 0.6609], ["O", 0.366, 0.3114, 0.904], ["O", 0.152, 0.8611, 0.64], ["O", 0.7037, 0.4774, 0.6919], ["B", 0.6787, 0.7219, 0.735], ["O", 0.1207, 0.1616, 0.7207], ["O", 0.9924, 0.6494, 0.7819], ["O", 0.1666, 0.3606, 0.6445], ["O", 0.8394, 0.356, 0.6851], ["O", 0.8587, 0.6735, 0.6418], ["O", 0.5075, 0.9227, 0.7002], ["O", 0.8789, 0.1653, 0.64], ["O", 0.0921, 0.3945, 0.6998], ["O", 0.9891, 0.672, 0.6846], ["O", 0.1297, 0.6273, 0.9054], ["O", 0.0169, 0.9111, 0.7563], ["Ti", 0.1544, 0.6621, 0.7666], ["Ti", 0.1905, 0.6967, 0.9416], ["B", 0.653, 0.0593, 0.9485], ["O", 0.6058, 0.61, 0.9057], ["O", 0.266, 0.8388, 0.7697], ["O", 0.1663, 0.9493, 0.6888], ["Ti", 0.3739, 0.0351, 0.7717], ["O", 0.334, 0.1532, 0.6412], ["B", 0.0964, 0.6876, 0.7019], ["O", 0.6563, 0.9288, 0.7776], ["O", 0.8022, 0.6487, 0.9614], ["O", 0.4216, 0.2508, 0.7867], ["O", 0.5216, 0.0451, 0.7583], ["O", 0.15, 0.0199, 0.798], ["O", 0.8069, 0.8333, 0.9186], ["O", 0.1784, 0.844, 0.961], ["Ti", 0.2909, 0.1335, 0.8798], ["Ti", 0.9975, 0.8293, 0.664], ["O", 0.3836, 0.0195, 0.8124], ["O", 0.9072, 0.9439, 0.8704], ["Ti", 0.7731, 0.9709, 0.8068], ["O", 0.5334, 0.0325, 0.9617], ["O", 0.4943, 0.5358, 0.8029], ["O", 0.2782, 0.0748, 0.7384], ["O", 0.7027, 0.5135, 0.7786], ["B", 0.9982, 0.0655, 0.8837], ["O", 0.4246, 0.9344, 0.6443], ["Ti", 0.4153, 0.492, 0.8961], ["O", 0.4676, 0.4839, 0.6419], ["Ti", 0.5589, 0.6504, 0.8344], ["O", 0.0618, 0.3259, 0.7609], ["O", 0.3579, 0.1506, 0.9636], ["O", 0.8397, 0.1148, 0.7426], ["Ti", 0.0055, 0.2396, 0.7249], ["O", 0.8247, 0.429, 0.7414], ["O", 0.79, 0.7021, 0.7356], ["B", 0.0224, 0.9493, 0.7848], ["O", 0.0711, 0.6653, 0.7305], ["O", 0.6793, 0.8316, 0.962], ["O", 0.1967, 0.7137, 0.8317], ["O", 0.2777, 0.6019, 0.7495], ["O", 0.1025, 0.5067, 0.8052], ["Ti", 0.3898, 0.7742, 0.6744], ["O", 0.8595, 0.4345, 0.9164], ["Ti", 0.3159, 0.8965, 0.8412], ["Ti", 0.3662, 0.5369, 0.7294], ["O", 0.9726, 0.1154, 0.9098], ["O", 0.9251, 0.9085, 0.691], ["O", 0.3748, 0.2324, 0.8479], ["O", 0.8861, 0.165, 0.8108], ["O", 0.0025, 0.505, 0.8514], ["O", 0.6838, 0.3723, 0.6395], ["O", 0.533, 0.3266, 0.7341], ["O", 0.4078, 0.6335, 0.6932], ["Ti", 0.9741, 0.3266, 0.6675], ["O", 0.653, 0.0214, 0.92], ["O", 0.9063, 0.148, 0.6895], ["O", 0.6559, 0.1475, 0.714], ["O", 0.2279, 0.9579, 0.8643], ["O", 0.1916, 0.2878, 0.8107], ["O", 0.3487, 0.3838, 0.6971], ["Ti", 0.9685, 0.554, 0.8877], ["O", 0.2962, 0.6511, 0.9612], ["O", 0.4345, 0.1101, 0.9047], ["O", 0.9008, 0.9174, 0.7983], ["O", 0.7846, 0.1106, 0.9614], ["O", 0.98, 0.9741, 0.6403], ["O", 0.5496, 0.6062, 0.7444], ["B", 0.0979, 0.5747, 0.8302], ["Ti", 0.5208, 0.4456, 0.7737], ["Ti", 0.8544, 0.0017, 0.6627], ["O", 0.1866, 0.0634, 0.919], ["Ti", 0.2829, 0.1916, 0.8135], ["O", 0.2264, 0.7349, 0.6894], ["Ti", 0.3373, 0.4776, 0.6635], ["Ti", 0.05, 0.3148, 0.7988], ["O", 0.9976, 0.5312, 0.9592], ["Ti", 0.8052, 0.7561, 0.882], ["B", 0.5341, 0.0586, 0.7005]]}, "definitions": "The barrier for holes is the channel's valence edge less the insulator's, and that for electrons is the insulator's conduction edge less the channel's. By our own rule, the glass's valence edge passes over one filled level for every 20 anions, which in oxides usually puts it 0.2 to 0.7 eV under the highest, and with nitrogen can put it further. Its conduction edge passes over up to as many empty levels that are spread over fewer than ten atoms.", "run_times": ["r²SCAN and HSE06 on the channel's crystal (4 atoms): 11 s on 16 vCPUs (Intel Xeon).", "melt, quench and vibrations of the glass with PET-MAD, 6 runs (116 atoms): 1,890 to 2,376 s each on 4 vCPUs (AMD EPYC).", "r²SCAN relaxation of the glass in the DFT code, 6 runs (116 atoms): 326 to 930 s each on 16 vCPUs (AMD EPYC, Intel Xeon).", "levels of the glass in the DFT code, once with HSE06 and twice with dielectric-dependent PBE0, 6 runs (116 atoms): 415 to 1,456 s each on 16 vCPUs (AMD EPYC, Intel Xeon).", "melt and quench of the insulator on the channel with PET-MAD, 10 runs (293 atoms): 709 to 2,145 s each on 16 vCPUs (AMD EPYC, Intel Xeon).", "r²SCAN relaxation of the stack in the DFT code, 10 runs (383 atoms): 518 to 871 s each on 16 vCPUs (AMD EPYC, Intel Xeon)."]}